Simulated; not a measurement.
{"formula": "CdInAsS", "space_group": "R3m", "property": "point defect", "of": {"defect": "Li on Cd's site"}, "method": {"name": "HSE06 supercell at one k-point, with the atoms held where r²SCAN+rVV10 left them after a search in PBEsol, and corrected for its size", "program": "VASP 6.6.1, with our DFT code for the band gap and the permittivities, and pydefect 0.10.1 for the correction"}, "notes": ["Charges from +1 to −1 were calculated, in a supercell of 48 atoms whose images lie 11.2 Å apart. There, at one mean-value k-point, away from Γ, VASP relaxed nine defect structures with PBEsol, and then, with r²SCAN+rVV10, the best at each charge that the defect held. A relaxation stops, often at its first step in the second functional, once it is predicted to gain under 4 meV more in the first or 8 meV in the second, and that gain is counted. One that runs out of steps may have up to 50 meV left. The size correction (after Kumagai and Oba) uses a static permittivity of 11.4 to 12.4 by axis.", "Only the nearest neighbours are listed, so longer bonds may be left out.", "A shallow level's depth isn't the hybrid's own, since the model takes its mass and permittivity from the study in r²SCAN."], "caution": "Some of these results are doubtful; see the notes after them.", "structure": {"cell": {"a": 4.232, "c": 20.628}, "sites": [["Cd", "3a", 0, 0, 0], ["In", "3a", 0, 0, 0.4981], ["As", "3a", 0, 0, 0.8733], ["S", "3a", 0, 0, 0.3753]], "relaxed_in": "r²SCAN+rVV10", "starting_structure": "a calculated one, made by putting other elements into a structure from the Materials Project or the Crystallography Open Database and relaxing it with the learned potential PET-OMat"}, "values": {"host_band_gap_eV": 0.91, "stable_charges": [0, -1], "transition_levels": [{"charges": "0/-1", "above_valence_band_eV": 0.04, "below_conduction_band_eV": 0.88, "kind": "shallow acceptor"}]}, "ground_state": {"method": "r²SCAN+rVV10", "program": "our DFT code", "energy_above_hull_meV_per_atom": 20, "magnetic_order": "none"}, "notes_on_the_results": {"notes": ["VASP then ran HSE06 on two of the defect's structures and on the perfect cell, with the atoms held. Those are the states that were stable in r²SCAN or might become so, and the hybrid hasn't tested any other charge. The valence-band top is the perfect cell's highest level, moved by r²SCAN's step from its k-point to the true top, and the gap of 0.9 eV is HSE06's by our DFT code.", "As the Fermi level rises through the gap, the defect's charge goes from 0 to −1. (0/−1) is shallow: no deeper state of its hole was found, and a hydrogen-like model with a calculated band mass of 0.38 free-electron masses binds it by roughly 0.036 eV. No positive state was found to be stable in the gap.", "Counting from the valence-band top, the study from r²SCAN+rVV10's energies, in the same gap, has (0/−1) shallow, about 0.036 eV from the valence-band top by a hydrogen-like model.", "At a charge of −1, it has 3 S at 2.50 Å and 1 As at 2.60 Å, where Cd had 3 S at 2.59 Å and 1 As at 2.61 Å.", "In HSE06 some of the charge is in a band at a charge of 0, so that state is left out.", "These further numbers aren't settled. A state at a charge of 0 isn't counted, since some of the charge is in a band. If it is counted, then by HSE06's own states, at 0 and −1, (0/−1) lies 0.01 eV above the valence-band top. The energy of so spread a hole depends on the cell. At its one k-point, the perfect crystal's highest filled level lies 0.30 eV below the valence-band top, and the hole gains up to 0.10 eV by exchange with itself.", "The remaining notes are on the crystal's structure and ground state.", "At its size, the gap in r²SCAN+rVV10 is typically 20 to 40% too narrow, by our tests, and can be under half the real one."], "on_the_method": {"known_error": "Only two deep acceptors' levels were checked, which were 0.06 and 0.13 eV deeper than measured."}}, "run_times": {"this_property": ["Our DFT code, r²SCAN single point, 2 runs (4 atoms): 3 s (108 k-points) and 4 s (392 k-points) on 4 vCPUs.", "Our DFT code, r²SCAN single point with band energies, 4 runs (4 atoms, 242 k-points): from 5 s (bands at 19 k-points) to 9 s (bands at 150 k-points) on 4 vCPUs (Intel Xeon), summing to 28 s.", "Our DFT code, HSE06 single point with band energies (4 atoms, 196 k-points, bands at 1 k-point): 35 s on 16 vCPUs (AMD EPYC).", "Our DFT code, r²SCAN single point with band energies (4 atoms, 196 k-points, bands at 4 k-points): 7 s on 4 vCPUs (AMD EPYC).", "Our DFT code, r²SCAN DFPT Γ-point phonons, permittivity and Born charges with their ground state (4 atoms, 392 k-points, further k-points of its own for the field's response): 40 s on 16 vCPUs (AMD EPYC).", "pydefect, finite-size charge corrections, 9 runs: 2 s each on 4 vCPUs (AMD EPYC), summing to 18 s.", "Its runs, timed or not, include those on the perfect crystal, and the semilocal search for the defect's structures."]}}